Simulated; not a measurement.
{"formula": "FeTi3Sn2(PO4)6", "space_group": "P1", "property": "a calculation that gave no result", "of": {"calculation": "piezoelectricity"}, "method": {"name": "piezoelectricity, for the crystal as relaxed in r²SCAN+U (U = 2.5 eV on Fe and 1.4 eV on Ti)", "program": "dft"}, "notes": ["Perturbation theory here doesn't take r²SCAN+U with spin. So this calculation moves atoms for the vibrations and the Born charges, and takes the electronic permittivity from HSE06, or failing that from PBEsol. It also repeats the whole in PBEsol, for comparison.", "The remaining notes are on the crystal's structure and ground state.", "In our tests on oxides, the gap in r²SCAN with a U missed measured ones by 0.5 eV on average, and was about as often too wide as too narrow.", "r²SCAN+U can choose the wrong magnetic order, or give one to a crystal that really has none.", "With a U, an order of the d orbitals can distort a crystal far more than it really does."], "caution": "The crystal's structure or ground state is in some doubt; see the notes after the results.", "structure": {"cell": {"a": 8.374, "b": 8.376, "c": 9.143, "alpha": 90.04, "beta": 117.13, "gamma": 119.96}, "sites": [["Fe", "1a", 0, 0, 0], ["Ti", "1a", 0.0244, 0.5127, 0.5374], ["Ti", "1a", 0.6107, 0.3056, 0.9181], ["Ti", "1a", 0.6307, 0.8163, 0.4467], ["Sn", "1a", 0.2641, 0.1332, 0.3976], ["Sn", "1a", 0.3534, 0.6774, 0.029], ["P", "1a", 0.1038, 0.4172, 0.2267], ["P", "1a", 0.1111, 0.2061, 0.733], ["P", "1a", 0.5246, 0.9062, 0.7315], ["P", "1a", 0.5404, 0.1235, 0.2286], ["P", "1a", 0.8099, 0.6882, 0.2271], ["P", "1a", 0.8231, 0.619, 0.732], ["O", "1a", 0.0037, 0.8024, 0.8784], ["O", "1a", 0.0697, 0.2033, 0.8771], ["O", "1a", 0.0732, 0.2189, 0.2056], ["O", "1a", 0.1226, 0.4769, 0.3932], ["O", "1a", 0.1492, 0.3889, 0.6796], ["O", "1a", 0.2884, 0.7614, 0.6778], ["O", "1a", 0.307, 0.1973, 0.7811], ["O", "1a", 0.3255, 0.571, 0.2466], ["O", "1a", 0.3526, 0.134, 0.2082], ["O", "1a", 0.4916, 0.9212, 0.2475], ["O", "1a", 0.5366, 0.8866, 0.5662], ["O", "1a", 0.5582, 0.1425, 0.0705], ["O", "1a", 0.58, 0.1105, 0.7791], ["O", "1a", 0.6529, 0.5133, 0.0686], ["O", "1a", 0.6648, 0.4687, 0.7775], ["O", "1a", 0.6712, 0.8683, 0.8753], ["O", "1a", 0.6763, 0.7564, 0.2475], ["O", "1a", 0.6805, 0.6532, 0.5678], ["O", "1a", 0.7479, 0.2698, 0.3948], ["O", "1a", 0.9143, 0.0292, 0.5682], ["O", "1a", 0.9146, 0.6453, 0.3926], ["O", "1a", 0.9172, 0.5303, 0.6791], ["O", "1a", 0.9271, 0.4163, 0.0689], ["O", "1a", 0.9876, 0.8561, 0.2067]], "relaxed_in": "r²SCAN+U (U = 2.5 eV on Fe and 1.4 eV on Ti)", "starting_structure": "a calculated one from the Materials Project"}, "ground_state": {"method": "r²SCAN+U", "program": "dft", "energy_above_hull_meV_per_atom": 5, "magnetic_order": "ferromagnetic", "kind_of_order_is_decided_in_this_method": false}, "notes_on_the_results": {"notes": ["Under a small strain the magnetic atoms' orbitals changed their filling, so the response couldn't be followed.", "The remaining notes are on the crystal's structure and ground state.", "The crystal's structure is within 0.1 Å of space group R3.", "The crystal's relaxation began in space group R3 with 36 atoms in the primitive cell, and didn't keep that symmetry.", "The magnetic order is undecided, since the lowest states are too close to rank with confidence. The spins lie 8.4 Å or more apart and hardly couple, so they would be paramagnetic at all but the lowest temperatures."]}, "run_times": {"this_calculation": ["r²SCAN+U finite-difference Γ-point phonons with their ground state (36 atoms, 60 k-points, spin-polarised): 3.2 h on 16 vCPUs (Intel Xeon).", "r²SCAN+U single point with Berry-phase polarisation, 224 runs (36 atoms, spin-polarised): from 71 s (4×4×4 k-mesh) to 7.7 min (100 k-points) on 16 vCPUs, summing to 13 h.", "HSE06 single point (36 atoms, 3×3×3 k-mesh, spin-polarised): 85 min on 16 vCPUs (Intel Xeon).", "HSE06 DFPT permittivity and Born charges with their ground state (36 atoms, 3×3×3 k-mesh, further k-points of its own for the field's response, spin-polarised): 31 min on 32 vCPUs (Intel Xeon).", "Together these used 301 vCPU-hours."]}}